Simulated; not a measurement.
{"formula": "Sr11Ga4Sn3", "space_group": "Fm-3m", "property": "Bader charges", "method": {"name": "r²SCAN, with Bader's analysis of the density", "program": "our DFT code", "known_error": "In our tests on over 100 crystals, our DFT code's and VASP's mean charges of an element differed by 0.01 e in the median, and by about 0.3 e at most, in perchlorates, where our DFT code's match a calculation with all the electrons."}, "notes": ["Sites are numbered by element in the order of the structure's list, and are given only where an element's atoms differ by 0.05 e or more.", "A Bader charge is not an oxidation state: in a salt it's usually smaller, and in an alloy it also counts how the atoms share the space.", "Our own script averages the atoms' charges, and gives any maximum of the density on a bond between two like atoms of a non-metal or metalloid to those atoms.", "Electrons between the atoms, as in an electride, count as an atom's unless the density has a maximum there.", "The values leave out spin–orbit coupling.", "The remaining notes are on the crystal's structure and ground state.", "r²SCAN can give a metal moments that are too large, or that the real one lacks, and can choose the wrong order."], "values": {"mean_charges_e": {"Sr": 1.16, "Ga": -1.29, "Sn": -2.55}, "charges_of_unlike_sites_e": {"Sr1": -0.3, "Sr2": 1.27, "Sr3": 1.3, "Sr4": 1.19}, "mean_basin_volumes_Å3": {"Sr": 26.3, "Ga": 38.7, "Sn": 64.6}}, "structure": {"cell": {"a": 17.218}, "sites": [["Sr", "4a", 0, 0, 0], ["Sr", "4b", 0.5, 0.5, 0.5], ["Sr", "32f", 0.3691, 0.3691, 0.3691], ["Sr", "48h", 0, 0.1668, 0.1668], ["Ga", "32f", 0.1944, 0.1944, 0.1944], ["Sn", "24e", 0.2836, 0, 0]], "relaxed_in": "r²SCAN", "starting_structure": "a calculated one from the Materials Project"}, "ground_state": {"method": "r²SCAN", "program": "our DFT code", "energy_above_hull_meV_per_atom": 16, "magnetic_order": "antiferromagnetic"}, "run_times": {"this_property": ["Our DFT code, r²SCAN single point with Bader charges (72 atoms, 32 k-points, spin-polarised): 3.5 min on 16 vCPUs (Intel Xeon)."]}}